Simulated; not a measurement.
{"title": "Co-reactant's ligand exchange, on β-Si₃N₄(0001) with 6.0 NH₂ and 6.0 NH per nm²: first SiH₂(NEt₂)₂ binds at N–H and loses NEt₂ as HNEt₂; and in this step N₂H₄ replaces the grafted group's NEt₂ with NHNH₂, releasing HNEt₂", "sort": "co-reactant's ligand exchange", "process": "Steps of this sort occur in a co-reactant's half-cycle of atomic layer deposition. These molecules and this surface are one of many combinations that were calculated for comparison, and need not be a working process.", "equation": "N–SiH₂(NEt₂)* + N₂H₄ → N–SiH₂(NHNH₂)* + HNEt₂", "notation": "A star marks what is bound to the surface. The atoms before a grafted atom count the surface's hydrogens that its ligands have taken, and it may be bonded to more. NEt₂ is diethylamido.", "surface": "β-Si₃N₄(0001) with 6.0 NH₂ and 6.0 NH per nm², carrying the product of N–H* + SiH₂(NEt₂)₂ → N–SiH₂(NEt₂)* + HNEt₂. Its Si atom is bonded to one NH of the face's own", "molecules": ["SiH₂(NEt₂)₂, bis(diethylamino)silane (BDEAS)", "N₂H₄, hydrazine", "HNEt₂, diethylamine"], "series": [{"series": "on several surfaces: first SiH₂(NEt₂)₂ binds at X–H and loses NEt₂ as HNEt₂; and in this step N₂H₄ replaces the grafted group's NEt₂ with NHNH₂, releasing HNEt₂", "what_changes": "the surface", "here": "β-Si₃N₄(0001) with 6.0 NH₂ and 6.0 NH per nm²"}, {"series": "on β-Si₃N₄(0001) with 6.0 NH₂ and 6.0 NH per nm²: first SiH₂L₂ binds at N–H and loses L as HL; and in this step N₂H₄ replaces the grafted group's L with NHNH₂, releasing HL", "what_changes": "the ligand L", "here": "NEt₂"}, {"series": "on β-Si₃N₄(0001) with 6.0 NH₂ and 6.0 NH per nm²: first SiH₂(NEt₂)₂ binds at N–H and loses NEt₂ as HNEt₂; and in this step HY replaces the grafted group's NEt₂ with Y, releasing HNEt₂", "what_changes": "the molecule HY", "here": "N₂H₄"}], "method": {"slab": "The slab was cut from the bulk crystal, with five atomic planes. Its lowest layers are held at the bulk's places, and their cut bonds are capped with H. Its top was annealed with the learned potential PET-MAD-S 1.6, and r²SCAN+rVV10 then chose among several forms. The cell has r²SCAN+rVV10's own lattice constants. The crystal's own narrow channels run straight through the slab, to its held back. For this record DFT relaxed all but the 60 held atoms of the slab's 176 (Si₄₆C₄H₅₆N₇₀), in a periodic cell of 13.16 by 13.16 Å at 120° (1.50 nm²) that is 27.5 Å high. Any DFT that went into making the slab beforehand, as for its lattice constants, was done in our DFT code, another plane-wave PAW code.", "dft": "Plane-wave PAW DFT in VASP 6.6.1, with a cutoff of 500 eV, the Γ point alone, Gaussian smearing of 0.01 eV and a dipole correction. Each gas is one molecule in a box, at the same cutoff. The PAW datasets are VASP's C_GW_new, H_GW, N_GW_new and Si, whose projectors are applied in real space on slabs. Structures were converged on r²SCAN+rVV10's own forces, to 0.03 eV/Å unless a doubt says otherwise, by our optimiser, in which a learned potential only chooses the next point. Each energy is then a single point from a fresh start, with its total moment held at a whole number. Where a closed shell on a slab had orbitals that polarise easily, or a narrow gap, a start with opposed moments was tried too, and a triplet if that won, if the gap was narrow or, in r²SCAN+rVV10, if one atom had filled and empty levels close together. A molecule with a small gap was tried at other total moments. Other methods began from r²SCAN+rVV10's moments, and on a slab kept an open shell's total. The lowest state is given, and that search can miss a lower one. The values in HSE06-D3(BJ), rev-vdW-DF2 and RPBE are such single points on r²SCAN+rVV10's structures, and not those methods' own minima or saddles. RPBE has no dispersion term, so can put a state that dispersion binds, as it does a large adsorbed molecule, far too high. Short launches in RPBE start each run, seed its spins, and print the charges of r²SCAN+rVV10's orbitals, which they then hold still. Their energies and forces, of which VASP can warn, aren't used.", "search": "Paths were searched with the potential PET-MAD (PET-MAD-S 1.6, learned from r²SCAN without spin), with D3(BJ) added. From 4 choices of reacting atoms it relaxed 220 poses with the bonds half made, tried to climb from 32 of them to saddles, and drove the bonds from 20 other starts, and found 48 paths, repeats included. The choices were of these sorts: at the grafted Si, with the molecule's hydrogen going straight to the NEt₂; at the grafted Si, with the molecule's proton passed on by an NH₂ bonded to one Si; at the grafted Si, with the molecule's proton passed on by an NH bonded to two Si. A second learned potential made 186 further searches for saddles and relaxed 200 poses of the adsorbed gas. The path that is given began as the second potential's proposal. 8 of the lowest paths were then tried in DFT. The record gives one that runs downhill from the gas if there is one, and otherwise the lowest, preferring those without side reactions. Each saddle has a negative curvature in DFT, and was followed down on both sides. A lower path, or another reaction altogether, may exist. Any barrier between the gas and the path's start wasn't searched for in DFT.", "clusters": "A value “on a cluster” is the slab's in HSE06-D3(BJ), plus the named method's less HSE06-D3(BJ)'s on C4H18N4Si, which is cut from each structure around the reacting atoms, with H on its 1 cut bonds. A gas is its own cluster. Those runs are PySCF's, all-electron and scalar-relativistic (X2C), with density fitting and no counterpoise correction. The functionals are in x2c-TZVPPall with added diffuse functions, and the VV10 and rVV10 terms are evaluated on densities that were converged without them. CCSD(T) is on restricted Hartree–Fock orbitals in x2c-TZVPPall, with a frozen core, and without the empty natural orbitals that MP2 and HSE06 hardly fill. MP2 adds those orbitals and the step to x2c-QZVPPall with diffuse functions, without extrapolating. Whatever the cluster leaves out, such as most of a molecule's binding by dispersion, stays the hybrid's. As a test of the cut, the change from r²SCAN+rVV10 to HSE06-D3(BJ) in the barrier differs by 0.08 eV between cluster and slab, or 6% of that value. In six other cases, ωB97M-V's values on a cluster lay a mean 0.07 eV (6%) from its values on the whole slab in our DFT code, mostly binding more, and 0.19 eV (25%) for one adsorption.", "zero_point_terms": "They are harmonic, from the vibrations of 18 atoms at and around the reacting bonds, with all the others held. Each is for r²SCAN+rVV10's own states, and needn't suit a method whose value is between others. None is given for a value whose free molecule isn't wholly among those atoms. DFT's are from central differences of 0.03 Å, which soften the turning of an X–H, so that a free H₂'s or HF's reads up to about 200i cm⁻¹. "}, "known_errors": ["This sort of step missed our check against measurements. Against 4 measured apparent activation energies, of silanes with silica's OH and of water with Al–CH₃, with zero-point terms added, r²SCAN+rVV10 was off by 0.27 eV on average (31% of their mean size), and too low in 2. On the same structures the error was 0.26 eV (30%) in HSE06-D3(BJ), 0.28 eV (33%) in rev-vdW-DF2, 0.48 eV (56%) in RPBE. Of 5 differences over 0.3 eV between those cases, r²SCAN+rVV10 had the right sign in 3, and was off by 0.45 eV (55%) on average. One reference was measured in supercritical CO₂, and one is our slope through two measured rates. No barrier of a metal precursor, or on a nitride, was checked. As a rough test of energies, one molecule's ligand exchanges in r²SCAN+rVV10 released this share of a whole cycle's measured heat, which includes the film's condensation: 72% for Al₂O₃. These checks, and any counts of repeated searches, are from calculations in our DFT code, another code. On our DFT code's structures for 81 cases, VASP's barriers and energies differed from that code's by a mean 0.016 eV in r²SCAN+rVV10 (1.4% of their mean size), by 0.009 eV or less in HSE06-D3(BJ) and RPBE (under 1%), and by 0.031 eV in rev-vdW-DF2 (3%). In the 38 quickest of 64 cases that were repeated whole, r²SCAN+rVV10's values differed by a median 0.013 eV (1%). But three of those searches ended with another path or site, and had values up to fourfold, or 1.5 eV, apart.", "In 97 random steps of this kind, searched with one potential, a second search with twice the tries found a path more than 0.1 eV lower, or one with no barrier, in 16, where barriers averaged 0.9 eV. Three slower ones hadn't ended, and neither search can find a mechanism that wasn't among its routes.", "In our DFT code, a finer k-mesh moved barriers and reaction energies by under 0.01 eV on average (under 1%), and by 0.17 eV at most.", "Energies are electronic ones, extrapolated to no smearing, with no zero-point, thermal or entropy terms and no spin–orbit coupling. They hold for this slab and coverage, and the slab's size wasn't varied for this case."], "reacting_bonds": {"site_and_mechanism": "at the grafted Si, with the molecule's hydrogen going straight to the NEt₂", "bonds_to_form": ["H179–N164", "Si159–N177"], "bonds_to_break": ["N177–H179"], "bonds_free_to_break_or_stay": ["Si159–N164"]}, "outcome": "One saddle was found on the path.", "values": [{"quantity": "barrier", "definition": "The energy of the saddle less that of the adsorbed complex. The path itself starts 0.38 eV above the latter, and no barrier between those two was calculated.", "eV": {"r²SCAN+rVV10": 1.48, "CCSD(T) on a cluster": 1.62, "HSE06-D3(BJ)": 1.48, "rev-vdW-DF2": 1.33, "RPBE": 1.35, "ωB97M-V on a cluster": 1.59}, "agreement": "The slab's 3 methods with dispersion span 0.15 eV, or 10% of r²SCAN+rVV10's value.", "zero_point_term_to_add_eV": {"r²SCAN+rVV10": -0.11}}, {"quantity": "saddle's energy from the gas", "definition": "The energy of the saddle less that of the reactants apart. It's negative where the saddle lies below the gas's level.", "eV": {"r²SCAN+rVV10": 1.01, "CCSD(T) on a cluster": 1.18, "HSE06-D3(BJ)": 1.05, "rev-vdW-DF2": 0.93, "RPBE": 1.5, "ωB97M-V on a cluster": 1.17}, "agreement": "The slab's 3 methods with dispersion agree on the sign, and span 0.12 eV, or 12% of r²SCAN+rVV10's value. RPBE, without dispersion, has the same sign as r²SCAN+rVV10.", "zero_point_term_to_add_eV": {"r²SCAN+rVV10": -0.06}}, {"quantity": "reverse barrier", "definition": "The energy of the saddle less that of the path's end.", "eV": {"r²SCAN+rVV10": 1.36, "CCSD(T) on a cluster": 1.47, "HSE06-D3(BJ)": 1.37, "rev-vdW-DF2": 1.24, "RPBE": 1.48, "ωB97M-V on a cluster": 1.48}, "agreement": "The slab's 3 methods with dispersion span 0.13 eV, or 10% of r²SCAN+rVV10's value.", "zero_point_term_to_add_eV": {"r²SCAN+rVV10": -0.09}}, {"quantity": "largest rise", "definition": "Each method's own largest rise from one state to a later one, between the reactants and the products, among the states that it calculated. In r²SCAN+rVV10 it's from the adsorbed complex to the saddle.", "eV": {"r²SCAN+rVV10": 1.48, "CCSD(T) on a cluster": 1.62, "HSE06-D3(BJ)": 1.48, "rev-vdW-DF2": 1.33, "RPBE": 1.5, "ωB97M-V on a cluster": 1.59}, "agreement": "The slab's 3 methods with dispersion span 0.15 eV, or 10% of r²SCAN+rVV10's value.", "zero_point_term_to_add_eV": {"r²SCAN+rVV10": -0.11}}, {"quantity": "adsorption energy", "definition": "The energy of the adsorbed complex less that of the reactants apart. It's negative where the gas binds, before it reacts. Only places near the reacting sites were searched.", "eV": {"r²SCAN+rVV10": -0.47, "CCSD(T) on a cluster": -0.43, "HSE06-D3(BJ)": -0.43, "rev-vdW-DF2": -0.4, "RPBE": 0.14, "ωB97M-V on a cluster": -0.42}, "agreement": "The slab's 3 methods with dispersion agree on the sign, and span 0.07 eV, or 15% of r²SCAN+rVV10's value. RPBE, without dispersion, has the opposite sign to r²SCAN+rVV10.", "zero_point_term_to_add_eV": {"r²SCAN+rVV10": 0.05}}, {"quantity": "reaction energy", "definition": "The energy of the products apart less that of the reactants apart. It's negative where the step releases energy. The surface after was relaxed from this path's end, and may not be in its lowest form.", "eV": {"r²SCAN+rVV10": -0.04, "CCSD(T) on a cluster": 0.04, "HSE06-D3(BJ)": 0.02, "rev-vdW-DF2": -0.03, "RPBE": -0.32, "ωB97M-V on a cluster": 0.02}, "agreement": "The slab's 3 methods with dispersion lie on both sides of zero, and span 0.06 eV. RPBE, without dispersion, has the same sign as r²SCAN+rVV10. CCSD(T) on a cluster has the opposite sign to r²SCAN+rVV10."}, {"quantity": "reaction energy before anything leaves", "definition": "The energy of the path's end less that of the reactants apart.", "eV": {"r²SCAN+rVV10": -0.35, "CCSD(T) on a cluster": -0.29, "HSE06-D3(BJ)": -0.32, "rev-vdW-DF2": -0.31, "RPBE": 0.01, "ωB97M-V on a cluster": -0.31}, "agreement": "The slab's 3 methods with dispersion agree on the sign, and span 0.04 eV, or 11% of r²SCAN+rVV10's value.", "zero_point_term_to_add_eV": {"r²SCAN+rVV10": 0.03}}, {"quantity": "desorption energy of what leaves", "definition": "The energy of the products apart less that of the path's end. It includes the surface's relaxation afterwards, and no barrier to it was searched for.", "eV": {"r²SCAN+rVV10": 0.32, "CCSD(T) on a cluster": 0.33, "HSE06-D3(BJ)": 0.34, "rev-vdW-DF2": 0.28, "RPBE": -0.33, "ωB97M-V on a cluster": 0.33}, "agreement": "The slab's 3 methods with dispersion agree on the sign, and span 0.06 eV, or 19% of r²SCAN+rVV10's value. RPBE, without dispersion, has the opposite sign to r²SCAN+rVV10."}], "rate_constants": {"about": "log₁₀ of rates in s⁻¹ over one saddle at one site, by harmonic transition-state theory. Each takes its method's energies, and r²SCAN+rVV10's quantum vibrations of the atoms that the zero-point terms cover, with those under 50 cm⁻¹ raised to that. The spread is that of the methods with dispersion. It isn't the whole error, since tunnelling, other paths, anharmonic motion and the other atoms' entropy are left out. None is given where a barrier is too low for the theory, or from a molecule that the method binds by under 3kT. They haven't been checked against measurements, and aren't rates of growth or etching.", "tables": [{"of": "From the gas over the saddle. It's for a free site and an ideal gas at 1 Torr, and holds while adsorbed molecules mostly desorb again. None is given where they would mostly fill the site.", "rates": [{"celsius": 100, "log10_per_second": {"r²SCAN+rVV10": -11.3, "CCSD(T) on a cluster": -13.7, "HSE06-D3(BJ)": -11.9, "rev-vdW-DF2": -10.3, "RPBE": -17.9, "ωB97M-V on a cluster": -13.6}, "spread_in_decades": 3.4}, {"celsius": 200, "log10_per_second": {"r²SCAN+rVV10": -8.6, "CCSD(T) on a cluster": -10.4, "HSE06-D3(BJ)": -9.0, "rev-vdW-DF2": -7.8, "RPBE": -13.8, "ωB97M-V on a cluster": -10.3}, "spread_in_decades": 2.6}, {"celsius": 300, "log10_per_second": {"r²SCAN+rVV10": -6.7, "CCSD(T) on a cluster": -8.3, "HSE06-D3(BJ)": -7.1, "rev-vdW-DF2": -6.1, "RPBE": -11.0, "ωB97M-V on a cluster": -8.2}, "spread_in_decades": 2.2}, {"celsius": 400, "log10_per_second": {"r²SCAN+rVV10": -5.4, "CCSD(T) on a cluster": -6.7, "HSE06-D3(BJ)": -5.7, "rev-vdW-DF2": -4.9, "RPBE": -9.1, "ωB97M-V on a cluster": -6.7}, "spread_in_decades": 1.8}]}, {"of": "From the adsorbed complex over the saddle. The molecule can desorb instead, so this doesn't rank gases by how readily they react.", "rates": [{"celsius": 100, "log10_per_second": {"r²SCAN+rVV10": -6.4, "CCSD(T) on a cluster": -8.3, "HSE06-D3(BJ)": -6.4, "rev-vdW-DF2": -4.4, "RPBE": null, "ωB97M-V on a cluster": -8.0}, "spread_in_decades": 3.9}, {"celsius": 200, "log10_per_second": {"r²SCAN+rVV10": -2.5, "CCSD(T) on a cluster": -4.0, "HSE06-D3(BJ)": -2.5, "rev-vdW-DF2": -0.9, "RPBE": null, "ωB97M-V on a cluster": -3.7}, "spread_in_decades": 3.1}, {"celsius": 300, "log10_per_second": {"r²SCAN+rVV10": 0.0, "CCSD(T) on a cluster": -1.2, "HSE06-D3(BJ)": 0.1, "rev-vdW-DF2": 1.3, "RPBE": null, "ωB97M-V on a cluster": -1.0}, "spread_in_decades": 2.5}, {"celsius": 400, "log10_per_second": {"r²SCAN+rVV10": 1.8, "CCSD(T) on a cluster": 0.8, "HSE06-D3(BJ)": 1.8, "rev-vdW-DF2": 2.9, "RPBE": null, "ωB97M-V on a cluster": 0.9}, "spread_in_decades": 2.1}]}, {"of": "Backwards from the path's end over the saddle. The molecule can desorb instead, so this doesn't rank gases by how readily they react.", "rates": [{"celsius": 100, "log10_per_second": {"r²SCAN+rVV10": -5.1, "CCSD(T) on a cluster": -6.6, "HSE06-D3(BJ)": -5.2, "rev-vdW-DF2": -3.4, "RPBE": null, "ωB97M-V on a cluster": -6.7}, "spread_in_decades": 3.3}, {"celsius": 200, "log10_per_second": {"r²SCAN+rVV10": -1.5, "CCSD(T) on a cluster": -2.7, "HSE06-D3(BJ)": -1.5, "rev-vdW-DF2": -0.2, "RPBE": null, "ωB97M-V on a cluster": -2.8}, "spread_in_decades": 2.6}, {"celsius": 300, "log10_per_second": {"r²SCAN+rVV10": 0.9, "CCSD(T) on a cluster": -0.1, "HSE06-D3(BJ)": 0.8, "rev-vdW-DF2": 2.0, "RPBE": null, "ωB97M-V on a cluster": -0.2}, "spread_in_decades": 2.2}, {"celsius": 400, "log10_per_second": {"r²SCAN+rVV10": 2.6, "CCSD(T) on a cluster": 1.7, "HSE06-D3(BJ)": 2.5, "rev-vdW-DF2": 3.5, "RPBE": null, "ωB97M-V on a cluster": 1.6}, "spread_in_decades": 1.9}]}]}, "notes": ["A separate search over sites and conformers found no product of this equation alone that lies more than 0.05 eV below this path's.", "HSE06-D3(BJ)'s exact exchange is on VASP's coarser grid (PRECFOCK = Fast). "], "states": {"about": "All of these are r²SCAN+rVV10's, unless a key names another method. An atom's number is its place in the cell, and a bonded neighbour is any atom within about 1.3 times the sum of the covalent radii, which at a saddle can be a mere contact. Energies count from the surface before the step, with any arriving gas far away. An imaginary wavenumber is from DFT's curvature along a direction that the optimiser's model gave, so its size is roughly a lower limit. Stiff vibrations are the harmonic ones above 1300 cm⁻¹, of the atoms around the reacting bonds alone. A slab's gap and edges are those of the whole thin slab at its k-points, surface states and underside included, so they aren't the material's own. Where a molecule has no bound empty level, its LUMO is a state of its box. The dipole is the whole cell's, and is positive where its positive end is on top. Bader's charges are from VASP's smooth valence density, in basins that critic2 found, and in tests lay up to 0.23 e from those of our DFT code (about 6% of Si's, and 10% of H's). ", "in_order": [{"state": "the surface before the step", "is": "a minimum", "lengths_Å": {"Si159–N164": 1.73}, "bonded_neighbours_Å": {"Si159": "H160 1.49, H161 1.50, N134 1.70, N164 1.73", "N164": "C163 1.46, C165 1.46, Si159 1.73"}, "bader_charges_e": {"Si159": 2.87, "N164": -1.54}, "gap_eV": {"r²SCAN+rVV10": 3.79, "HSE06-D3(BJ)": 4.2}, "band_edges_from_the_vacuum_eV": {"r²SCAN+rVV10": {"highest_filled": -4.36, "lowest_empty": -0.57}, "HSE06-D3(BJ)": {"highest_filled": -4.97, "lowest_empty": -0.77}}, "dipole_e_Å": 0.66}, {"state": "the arriving gas", "is": "a molecule of N₂H₄", "lengths_Å": {"N177–H179": 1.02}, "stiff_vibrations_per_cm": [1328, 1666, 1680, 3418, 3430, 3524, 3530], "bonded_neighbours_Å": {"N177": "H180 1.01, H179 1.02, N178 1.43", "H179": "N177 1.02"}, "bader_charges_e": {"N177": -0.81, "H179": 0.4}, "homo_lumo_gap_eV": {"r²SCAN+rVV10": 5.76, "HSE06-D3(BJ)": 6.31}}, {"state": "the adsorbed complex", "is": "a minimum off the path, the lowest that was found with the gas whole, which may lie at another site", "energy_eV": -0.47, "lengths_Å": {"N177–H179": 1.02, "H181–N142": 2.24, "H179–N150": 2.27}, "bonded_neighbours_Å": {"N142": "H148 1.01, H146 1.01, Si89 1.72", "N150": "H153 1.02, H156 1.02, Si91 1.74", "N177": "H180 1.01, H179 1.02, N178 1.44", "H179": "N177 1.02", "H181": "N178 1.02"}, "bader_charges_e": {"N142": -1.67, "N150": -1.66, "N177": -0.84, "H179": 0.41, "H181": 0.41, "sum over the atoms from the gas": -0.03}, "gap_eV": {"r²SCAN+rVV10": 3.92, "HSE06-D3(BJ)": 4.39}, "dipole_e_Å": 0.44}, {"state": "the path's start", "is": "a minimum", "energy_eV": -0.09, "lengths_Å": {"H179–N164": 2.32, "Si159–N177": 3.48, "N177–H179": 1.02, "Si159–N164": 1.74}}, {"state": "the saddle", "is": "a saddle", "energy_eV": 1.01, "lengths_Å": {"H179–N164": 1.23, "Si159–N177": 2.06, "N177–H179": 1.37, "Si159–N164": 1.9}, "angles_deg": {"N177–H179–N164": 134, "Si159–N164–H179": 80, "H179–N177–Si159": 71, "N164–Si159–N177": 75}, "imaginary_wavenumber_per_cm": 1156, "bonded_neighbours_Å": {"Si159": "H160 1.49, H161 1.50, N134 1.76, N164 1.90, N177 2.06", "N164": "H179 1.23, C165 1.47, C163 1.48, Si159 1.90", "N177": "H180 1.02, N178 1.44, Si159 2.06", "H179": "N164 1.23"}, "bader_charges_e": {"Si159": 2.85, "N164": -1.4, "N177": -1.03, "H179": 0.49}, "gap_eV": {"r²SCAN+rVV10": 3.69, "HSE06-D3(BJ)": 4.11}, "dipole_e_Å": 0.65}, {"state": "the path's end", "is": "a minimum", "energy_eV": -0.35, "lengths_Å": {"H179–N164": 1.02, "Si159–N177": 1.74, "N177–H179": 5.87, "Si159–N164": 3.77}, "bonded_neighbours_Å": {"Si159": "H160 1.49, H161 1.49, N134 1.70, N177 1.74", "N164": "H179 1.02, C165 1.45, C163 1.46", "N177": "H180 1.01, N178 1.44, Si159 1.74", "H179": "N164 1.02"}, "bader_charges_e": {"Si159": 2.86, "N164": -1.16, "N177": -1.21, "H179": 0.39}, "gap_eV": {"r²SCAN+rVV10": 3.81, "HSE06-D3(BJ)": 4.29}, "dipole_e_Å": 0.5}, {"state": "the surface after the step", "is": "a minimum", "lengths_Å": {"Si159–N177": 1.73}, "bonded_neighbours_Å": {"Si159": "H160 1.49, H161 1.49, N134 1.70, N177 1.73", "N177": "H180 1.01, N178 1.44, Si159 1.73"}, "bader_charges_e": {"Si159": 2.87, "N177": -1.21}, "gap_eV": {"r²SCAN+rVV10": 3.87, "HSE06-D3(BJ)": 4.33}, "band_edges_from_the_vacuum_eV": {"r²SCAN+rVV10": {"highest_filled": -4.55, "lowest_empty": -0.69}, "HSE06-D3(BJ)": {"highest_filled": -5.16, "lowest_empty": -0.83}}, "dipole_e_Å": 0.5}, {"state": "the leaving gas", "is": "a molecule of C₄H₁₁N", "lengths_Å": {"H179–N164": 1.02}, "bonded_neighbours_Å": {"N164": "H179 1.02, C165 1.46, C163 1.46", "H179": "N164 1.02"}, "bader_charges_e": {"N164": -1.16, "H179": 0.39}, "homo_lumo_gap_eV": {"r²SCAN+rVV10": 5.14, "HSE06-D3(BJ)": 5.59}}]}, "structures": {"about": "Positions in Å of the reacting groups and the atoms that hold them, with the vacuum along +z. The slab is periodic in its plane, so two bonded atoms may be printed a cell apart. The minima and saddles are r²SCAN+rVV10's.", "the path's start": "N134 2.00 8.95 14.43; Si159 2.26 9.42 16.06; H160 2.32 10.90 16.12; H161 3.53 8.84 16.55; C162 -0.65 10.05 18.73; C163 -0.15 9.87 17.30; N164 1.02 8.98 17.19; C165 0.64 7.57 17.35; C166 1.82 6.61 17.28; H167 -0.95 9.11 19.18; H168 0.12 10.50 19.36; H169 -1.52 10.71 18.74; H170 -0.97 9.49 16.68; H171 0.12 10.84 16.89; H172 0.14 7.44 18.31; H173 -0.09 7.29 16.57; H174 2.59 6.88 18.02; H175 2.30 6.60 16.30; H176 1.48 5.60 17.50; N177 3.17 10.28 19.31; N178 3.84 9.11 19.80; H179 2.31 10.02 18.82; H180 2.92 10.84 20.11; H181 4.43 8.78 19.05; H182 3.17 8.36 20.00", "the saddle": "N134 1.99 8.93 14.45; Si159 2.59 9.26 16.07; H160 2.81 10.72 15.91; H161 3.57 8.12 16.11; C162 -1.08 10.16 17.88; C163 0.11 10.14 16.94; N164 1.01 8.99 17.10; C165 0.34 7.69 16.97; C166 1.23 6.54 17.44; H167 -1.83 9.40 17.64; H168 -0.77 10.02 18.92; H169 -1.59 11.13 17.80; H170 -0.22 10.21 15.90; H171 0.72 11.03 17.13; H172 -0.57 7.70 17.57; H173 0.05 7.54 15.92; H174 1.57 6.71 18.46; H175 2.11 6.42 16.80; H176 0.66 5.61 17.42; N177 3.17 9.52 18.03; N178 4.08 8.58 18.62; H179 1.83 9.20 18.00; H180 3.50 10.45 18.26; H181 4.47 8.02 17.85; H182 3.55 7.92 19.18", "the path's end": "N134 1.95 8.93 14.44; Si159 2.36 9.37 16.03; H160 1.96 10.77 16.36; H161 1.71 8.37 16.92; C162 -2.61 11.04 17.06; C163 -1.12 10.73 17.18; N164 -0.75 9.70 18.15; C165 -1.16 8.35 17.79; C166 -0.70 7.36 18.85; H167 -3.19 10.15 16.79; H168 -3.01 11.43 18.00; H169 -2.78 11.78 16.27; H170 -0.73 10.42 16.20; H171 -0.58 11.65 17.45; H172 -2.25 8.25 17.64; H173 -0.68 8.11 16.83; H174 -1.17 7.58 19.81; H175 0.38 7.42 18.98; H176 -0.97 6.34 18.57; N177 4.06 9.32 16.35; N178 4.66 8.02 16.46; H179 -1.11 9.94 19.07; H180 4.42 9.92 17.09; H181 4.97 7.74 15.53; H182 3.96 7.34 16.77"}, "run_times": ["search for the lowest product with the learned potential PET-MAD and D3(BJ), 2 runs (182 to 192 atoms): 888 to 1,353 s each on 16 vCPUs (AMD EPYC).", "first guesses at the step's saddles with the learned potential PET-MAD and D3(BJ), 2 runs (182 to 192 atoms): 939 to 1,044 s each on 16 vCPUs (AMD EPYC).", "relaxations with a learned potential, and not DFT, 3 runs (166 to 182 atoms): 39 to 78 s each on one shared H100.", "checks of the proposed structures with the learned potential PET-MAD and D3(BJ), 3 runs (182 to 192 atoms): 95 to 253 s each on 8 vCPUs (AMD EPYC, Intel Xeon).", "search for the step's paths with the learned potential PET-MAD and D3(BJ) (182 atoms): 9,689 s on 16 vCPUs (AMD EPYC).", "searches for saddles and their ends with a learned potential, and not DFT, 3 runs (182 atoms): 58 to 182 s each on one shared H100.", "single points of a molecule or a capped cluster in HSE06-D3(BJ), ωB97M-V, r²SCAN+rVV10, in a triple-zeta basis, in PySCF, 7 runs (6 to 27 atoms): 22 to 222 s each on 8 vCPUs (AMD EPYC, Intel Xeon).", "CCSD(T) of a molecule or a capped cluster in a triple-zeta basis, with MP2 in a quadruple-zeta one, in PySCF, 4 runs (21 to 27 atoms): 223 to 1,160 s each on 16 vCPUs (AMD EPYC, Intel Xeon).", "CCSD(T) of a molecule or a capped cluster in a triple-zeta basis, with MP2 in a quadruple-zeta one, in PySCF, 3 runs (6 to 16 atoms): 12 to 76 s each on 8 vCPUs (AMD EPYC, Intel Xeon)."]}